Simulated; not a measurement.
{"formula": "Pd5TlAs", "space_group": "P4/mmm", "property": "surface energy and work function", "of": {"face": "(1 0 0)", "terminations": ["Pd3As, with Pd2Tl at 2.01 Å beneath it as cut", "Pd2Tl, with Pd3As at 2.02 Å beneath it as cut"]}, "method": {"name": "r²SCAN on a slab", "program": "dft", "known_error": "In our r²SCAN tests, work functions were 0.2 eV too low on average and up to 0.7 (37 faces of 16 crystals), and five elements' mean surface energies within 21% of measurement; compounds' are untested."}, "notes": ["The surface stress is rough: in our test on one face of a metal, it went from 0.8 to 1.9 N/m with the mesh and the thickness.", "The cut breaks 20.9 Pd–Pd (2.85 to 2.90 Å), 14.0 Pd–Tl (2.85 to 2.90 Å) and 7.0 Pd–As (2.50 Å) bonds per nm², for the two new faces together.", "The slab's two sides differ, so its energy and stress are their means, and any pair of numbers is in the order of the terminations.", "The slab is bare and stoichiometric. A learned potential (PET-OMat) chose its cut and starting positions, from which r²SCAN relaxed it, with its middle held. A reconstruction may have been missed, and no other thickness was tried.", "The values leave out spin–orbit coupling."], "values": {"mean_surface_energy_J_per_m2": 1.27, "work_function_eV": [4.89, 4.11], "mean_tensile_surface_stress_averaged_over_directions_N_per_m": 1.4, "outer_atoms_move_out_from_slab_middle_A": [{"Pd": -0.09, "As": 0.02}, {"Pd": -0.11, "Tl": 0.12}]}, "structure": {"cell": {"a": 4.03, "c": 7.114}, "sites": [["Pd", "1a", 0, 0, 0], ["Pd", "4i", 0, 0.5, 0.2928], ["Tl", "1c", 0.5, 0.5, 0], ["As", "1b", 0, 0, 0.5]], "relaxed_in": "r²SCAN", "starting_structure": "a calculated one from the Materials Project", "slab": {"atoms": 28, "thickness_A": 16.1, "surface_cell": {"a": 4.03, "b": 7.11, "gamma": 90.0}}}, "ground_state": {"method": "r²SCAN", "program": "dft", "energy_above_hull_meV_per_atom": 0, "magnetic_order": "none"}, "notes_on_the_results": {"notes": ["Another cut of this face gives 1.28 J/m²."]}, "run_times": {"this_property": ["The learned potential PET-OMat, first guess at the structure, which DFT may not use (7 atoms): 7 s on 4 vCPUs (Intel Xeon).", "The learned potential PET-OMat, screening and relaxations of candidate slabs, 4 runs (at most 112 atoms): from 39 s (1 face) to 3.8 min (13 faces) on 16 vCPUs (AMD EPYC), summing to 6.4 min.", "r²SCAN relaxation in a fixed cell, 5 runs (cell with vacuum): from 25 s (28 atoms, 49 k-points, 4 steps) to 1.9 min (56 atoms, 25 k-points, 5 steps) on 16 vCPUs (AMD EPYC), summing to 5.2 min.", "r²SCAN single point, 8 runs: from 23 s (14 atoms, 10×10×10 k-mesh) to 1.8 min (56 atoms, 49 k-points, cell with vacuum) on 16 vCPUs (AMD EPYC), summing to 7.4 min.", "r²SCAN single point, 2 runs (7 atoms): 48 s (1,904 k-points) and 69 s (1,862 k-points) on 4 vCPUs (AMD EPYC).", "Together these used 5.2 vCPU-hours.", "These runs were for 5 cuts of its faces together."]}}